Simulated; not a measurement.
{"formula": "As2Se3", "space_group": "P2_1/c", "property": "relaxed structure and formation energy", "method": {"name": "r²SCAN+rVV10", "program": "dft", "known_error": "On layered crystals in our tests, it missed measured formation enthalpies by 0.08 eV per atom and volumes by 1.9% on average. Its competing phases and elements may have used one too. Put on one zero, their energies agreed within 0.13 meV per atom in nine of ten, but about one magnetic run in fifty ended in another state."}, "notes": ["A learned potential took the relaxation's first steps, and DFT finished it. No distortion of lower symmetry was looked for, except any that an order of spins or orbitals brings, so the crystal may be unstable against one.", "The hull is built from a list of measured and predicted phases of these elements, in the same method. Most of those were relaxed by a learned potential and then loosely by DFT, which in a few left the potential's cell as it was.", "A label such as As1 counts that element's sites, in the structure's order.", "The formation energy is relative to grey As and trigonal Se.", "The gap in r²SCAN+rVV10 is typically 20 to 30% too narrow, by our tests."], "structure": {"cell": {"a": 4.327, "b": 10.001, "c": 12.799, "beta": 109.23}, "sites": [["As", "4e", 0.1074, 0.1756, 0.4892], ["As", "4e", 0.374, 0.1972, 0.7646], ["Se", "4e", 0.1291, 0.6195, 0.5972], ["Se", "4e", 0.3164, 0.0914, 0.3468], ["Se", "4e", 0.4409, 0.7022, 0.3782]], "relaxed_in": "r²SCAN+rVV10", "before_relaxation": {"source": "a measured one from the Crystallography Open Database", "space_group": "P2_1/c", "cell": {"a": 4.284, "b": 9.904, "c": 12.782, "beta": 109.12}, "sites": [["As", "4e", 0.1082, 0.1747, 0.4892], ["As", "4e", 0.3751, 0.1967, 0.7638], ["Se", "4e", 0.1251, 0.6182, 0.5977], ["Se", "4e", 0.3209, 0.0896, 0.3466], ["Se", "4e", 0.4349, 0.7019, 0.3785]]}}, "values": {"formation_energy_eV_per_atom": -0.137, "energy_above_hull_meV_per_atom": 0, "cohesive_energy_eV_per_atom": 2.98, "band_gap_eV": 1.5, "gap_is_direct": false, "least_direct_gap_eV": 1.75, "density_g_per_cm3": 4.91, "volume_Å3_per_atom": 26.15, "magnetic_order": "none", "dimensions_of_bonding": 2, "is_polar": false, "nearest_neighbours_Å": {"As–Se": 2.39}, "neighbours": {"As1": "3 Se (1 at 2.39, 1 at 2.44 and 1 at 2.45 Å) [AsSe₃ trigonal pyramid]", "As2": "3 Se (1 at 2.41, 1 at 2.42 and 1 at 2.44 Å) [AsSe₃ trigonal pyramid]", "Se1": "2 As at 2.39 and 2.42 Å (102° apart)", "Se2": "2 As at 2.41 and 2.44 Å (98° apart)", "Se3": "2 As at 2.44 and 2.45 Å (86° apart)"}, "lowest_mixture_of_other_formulas": [{"formula": "AsSe2", "space_group": "C2", "share_of_atoms": 0.6, "formation_energy_eV_per_atom": -0.099, "structure_is_from": "Alexandria"}, {"formula": "As4Se4", "space_group": "P2_1/c", "share_of_atoms": 0.4, "formation_energy_eV_per_atom": -0.108, "structure_is_from": "the Materials Project"}], "energy_above_that_mixture_meV_per_atom": -34}, "measured": ["Measured at an unlisted temperature: a = 4.284 Å, b = 9.904 Å, c = 12.782 Å and β = 109.12° (Stergiou and Rentzeperis, Zeitschrift für Kristallographie 173, 185, 1985; COD 9011471). The relaxed volume is 2.1% larger. In the measured cell, the relaxed fractional coordinates put every atom within 0.03 Å of its measured place.", "The measured enthalpy of formation is −0.178 eV per atom, at 298 K, by fluorine combustion calorimetry, taken here to be of the form with space group P2_1/c (O’Hare et al., IUPAC Conference on Chemical Thermodynamics, 1988).", "The measured band gap is 1.99 eV, an indirect gap, at 10 K, by electroabsorption, on a single crystal, taken here to be of the form with space group P2_1/c (Althaus and co-authors).", "The measured melting point is 650 K (quoted by Seko et al., arXiv:1310.1546, 2013).", "The measured heat capacity is 24.28 J/(K·mol of atoms), at 298 K, by adiabatic calorimetry (quoted by O’Hare et al., IUPAC Conference on Chemical Thermodynamics, 1988).", "The measured standard entropy is 38.76 J/(K·mol of atoms), at 298.15 K, from the measured heat capacity (Koštál et al., Journal of the American Ceramic Society, 2023).", "A measured enthalpy of formation is usually for about 298 K, and from the elements in their standard states. It includes zero-point motion and the heat that the compound and its elements take up from 0 K, which a calculated formation energy leaves out.", "A measured gap includes the effects of vibrations and of spin–orbit coupling, which usually narrow it, and an optical one is lower again by the exciton's binding. Where the gap is indirect, a value that isn't said to be direct or indirect may be the lowest direct gap.", "Measured: band gap 1.8 eV.", "Measured: band gap 1.85 eV.", "Measured on As2Se3 (phase not stated): cohesive energy 2.93 eV per atom (heats of formation).", "Measured: density 4.85 g/cm³ (monoclinic, single crystal, 293 K).", "Measured: formation enthalpy -102.5 kJ/mol (monoclinic, 298.15 K).", "Measured: formation enthalpy -85.9 kJ/mol (at 298 K, by fluorine combustion calorimetry).", "Measured: optical gap 2.0 eV (monoclinic, single crystal, 10 K, direct-transition fit to absorption edge).", "Measured on As2Se3 (phase not stated): smallest direct gap 2.0 eV (single crystal, 300 K, optical absorption).", "Measured: volume 25.62 Å³/atom (diffraction).", "Measured: volume 25.93 Å³/atom (diffraction)."], "notes_on_the_results": {"notes": ["Through its 3 Se, each As shares corners with 3 As (As–Se–As 86 to 102°).", "The strongest bonds, judged by their lengths, form layers, and the shortest contact between those is Se–Se at 3.36 Å.", "Another structure of this formula, a measured one (COD 9017458) in space group C2/m, whose strongest bonds, judged by their lengths, form chains, lies 14 meV per atom above the crystal.", "No moments survive from a start with parallel spins.", "The band gap is indirect, from the zone-boundary point k = (0.5, 0, 0) to a point near k = (0.12, 0.3, −0.37). The least direct gap lies at a point near k = (0.23, 0.31, −0.29). Here k is in the reciprocal axes of the conventional cell."]}, "run_times": {"relaxation_and_ground_state": ["r²SCAN+rVV10 single point (20 atoms, 20 k-points, spin-polarised): 17 s on 16 vCPUs (Intel Xeon).", "r²SCAN+rVV10 relaxation, 2 runs (20 atoms): 19 s (84 k-points, 2 steps) and 22 s (20 k-points, 9 steps) on 16 vCPUs.", "r²SCAN+rVV10 single point with band energies, 3 runs (20 atoms, 20 k-points): from 13 s (bands at 61 k-points) to 19 s (bands at 51 k-points) on 16 vCPUs, summing to 45 s.", "Together these used 27 vCPU-minutes."]}}